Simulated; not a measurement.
{"formula": "Ta2NbO6", "space_group": "P4_2/mnm", "property": "relaxed structure and formation energy", "method": {"name": "r²SCAN", "program": "dft", "known_error": "On oxides and halides in our tests, it missed measured formation enthalpies by 0.07 eV per atom and volumes by 1% on average. Its competing phases and elements may have used one too. Put on one zero, their energies agreed within 0.13 meV per atom in nine of ten, but about one magnetic run in fifty ended in another state."}, "notes": ["A learned potential took the relaxation's first steps, and DFT finished it. No distortion of lower symmetry was looked for, except any that an order of spins or orbitals brings, so the crystal may be unstable against one.", "The values with spin–orbit coupling rest on a further run, with no atom moved and the spins started along c. All the others leave it out.", "The hull is built from a list of measured and predicted phases of these elements, in the same method. Most of those were relaxed by a learned potential and then loosely by DFT, which in a few left the potential's cell as it was.", "In our tests the cohesive energies of 22 transition metals missed by 0.4 eV per atom on average, and a compound carries its elements' errors in proportion.", "A label such as O1 counts that element's sites, in the structure's order.", "The formation energy is relative to bcc Ta, bcc Nb and O₂ molecules.", "Our list of phases has no other structure of this formula, so none was compared.", "Its gap is called direct or indirect in the zone of the magnetic cell, which is twice as large as the crystal's primitive cell and folds its bands.", "r²SCAN can choose the wrong magnetic order, or give one to a crystal that really has none."], "caution": "Some of these results are doubtful; see the notes after them.", "values": {"formation_energy_eV_per_atom": -2.834, "energy_above_hull_meV_per_atom": 67, "cohesive_energy_eV_per_atom": 7.21, "band_gap_eV": 0.38, "gap_is_direct": false, "least_direct_gap_eV": 0.42, "density_g_per_cm3": 8.58, "volume_Å3_per_atom": 11.85, "magnetic_order": "antiferromagnetic", "kind_of_order_is_decided_in_this_method": true, "net_moment_μB_per_formula_unit": 0.0, "formation_energy_with_spin_orbit_eV_per_atom": -2.83, "band_gap_with_spin_orbit_eV": 0.34, "dimensions_of_bonding": 3, "is_polar": false, "nearest_neighbours_Å": {"Ta–O": 1.98, "Nb–O": 2.13}, "neighbours": {"Ta": "6 O (2 at 1.98, 2 at 2.00 and 2 at 2.07 Å) and 1 Nb at 2.78 Å [TaO₆ octahedron, angles 82 to 99°]", "Nb": "6 O (4 at 2.13 and 2 at 2.15 Å) and 2 Ta at 2.78 Å [NbO₆ octahedron]", "O1": "2 Ta at 2.07 Å and 1 Nb at 2.15 Å", "O2": "2 Ta at 1.98 and 2.00 Å and 1 Nb at 2.13 Å"}, "shortest_distances_of_other_pairs_Å": {"Ta–Ta": 3.13}, "lowest_mixture_of_other_formulas": [{"formula": "Ta2O5", "space_group": "C2/c", "share_of_atoms": 0.596, "formation_energy_eV_per_atom": -3.09, "structure_is_by_analogy": true}, {"formula": "TaNb3O6", "space_group": "R-3", "share_of_atoms": 0.37, "formation_energy_eV_per_atom": -2.638, "structure_is_from": "our own calculations"}, {"formula": "Ta4O5", "space_group": "P4_2/nmc", "share_of_atoms": 0.033, "formation_energy_eV_per_atom": -2.428, "structure_is_by_analogy": true}], "energy_above_that_mixture_meV_per_atom": 67}, "structure": {"cell": {"a": 4.956, "c": 8.684}, "sites": [["Ta", "4e", 0, 0, 0.3201], ["Nb", "2a", 0, 0, 0], ["O", "4f", 0.3062, 0.3062, 0], ["O", "8j", 0.2822, 0.2822, 0.3296]], "relaxed_in": "r²SCAN", "before_relaxation": {"source": "a guess, made by putting other elements into another crystal's structure, and relaxing or resizing it with learned potentials", "space_group": "P4_2/mnm", "cell": {"a": 4.931, "c": 8.71}, "sites": [["Ta", "4e", 0, 0, 0.318], ["Nb", "2a", 0, 0, 0], ["O", "4f", 0.3022, 0.3022, 0], ["O", "8j", 0.2826, 0.2826, 0.3318]]}}, "notes_on_the_results": {"notes": ["Through its 6 O, Ta shares edges with 1 Ta and 1 Nb, and corners with 4 Ta (Ta–O–Ta 137°) and 4 Nb. Through its 6 O, Nb shares edges with 2 Ta, and corners with 8 Ta.", "The relaxed crystal is itself among the listed phases, one built by analogy with a form of Ta₂VO₆.", "Without a U, the gap in r²SCAN of a compound with moments on an open d shell can be several times too narrow."]}, "run_times": {"relaxation_and_ground_state": ["The learned potential PET-MAD, first guess at the structure, which DFT may not use (18 atoms): 14 s on 4 vCPUs (Intel Xeon).", "r²SCAN single point, 10 runs (18 atoms): from 8 s (96 k-points, light settings) to 29 s (96 k-points, spin-polarised, light settings) on 4 vCPUs (AMD EPYC), summing to 3.0 min.", "r²SCAN single point, 8 runs (spin-polarised): from 16 s (18 atoms, 392 k-points) to 59 s (36 atoms, 216 k-points) on 16 vCPUs (AMD EPYC), summing to 3.5 min.", "r²SCAN relaxation, 4 runs: from 12 s (18 atoms, 192 k-points, 6 steps) to 1.8 min (36 atoms, 216 k-points, spin-polarised, 5 steps) on 16 vCPUs (AMD EPYC), summing to 2.6 min.", "r²SCAN single point with band energies, 4 runs (36 atoms, spin-polarised): from 39 s (45 k-points, bands at 15 k-points) to 3.2 min (216 k-points, bands at 91 k-points) on 16 vCPUs (AMD EPYC), summing to 7.9 min.", "r²SCAN+SOC single point with band energies (36 atoms, 45 k-points, bands at 15 k-points): 5.0 min on 16 vCPUs (AMD EPYC).", "Together these used 5.3 vCPU-hours."]}}